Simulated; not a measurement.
{"formula": "BaMg2(BO3)2", "space_group": "P-1", "property": "electronic permittivity and Born charges", "method": {"name": "HSE06 perturbation theory, with the ions held, on the structure from r²SCAN", "program": "dft", "known_error": "In our tests of HSE06 on 19 crystals without moments, the electronic permittivity was typically 2% from the measured one, and at worst 35% too low."}, "notes": ["The indices and the reflectance, at normal incidence, hold well below the gap and above the vibrations, and the polarisability is by Clausius and Mossotti's relation. A single permittivity is a mean over directions, and the single index and the reflectance follow from the mean electronic permittivity. The principal indices are listed lowest first, and the birefringence is their spread.", "Tensors have x along a and y in the plane of a and b, and a Born tensor is that of the atom at its site's listed position, with a row for each direction of the field. An element's sites are numbered in the structure's order.", "The structure's stability wasn't tested in HSE06.", "The remaining notes are on the crystal's structure and ground state.", "The gap in r²SCAN is typically 20 to 30% too narrow, by our tests."], "values": {"electronic_permittivity": 2.53, "refractive_index": 1.59, "principal_refractive_indices": [1.547, 1.61, 1.617], "birefringence": 0.07, "reflectance_below_the_gap": 0.052, "electronic_polarisability_Å3_per_formula_unit": 12.2, "electronic_permittivity_tensor": [[2.58, 0, 0.08], [0, 2.59, 0.01], [0.08, 0.01, 2.43]], "born_charges_e": [{"site": "Ba", "mean": 2.6, "tensor": [[2.73, 0.1, 0.11], [0.22, 2.46, -0.04], [0.07, -0.06, 2.63]]}, {"site": "Mg", "mean": 1.94, "tensor": [[1.9, 0.08, 0], [-0.03, 1.98, -0.08], [0.02, -0.07, 1.95]]}, {"site": "B", "mean": 1.95, "tensor": [[2.33, -0.15, 0.73], [-0.2, 2.7, 0.05], [0.73, 0.11, 0.82]]}, {"site": "O1", "mean": -1.74, "tensor": [[-1.73, 0.48, -0.13], [0.48, -2.2, 0.31], [-0.08, 0.25, -1.28]]}, {"site": "O2", "mean": -1.73, "tensor": [[-1.65, -0.2, -0.3], [-0.18, -2.32, -0.09], [-0.3, -0.09, -1.22]]}, {"site": "O3", "mean": -1.73, "tensor": [[-2.23, -0.26, -0.35], [-0.18, -1.38, -0.17], [-0.4, -0.18, -1.59]]}]}, "structure": {"cell": {"a": 4.975, "b": 5.183, "c": 6.91, "alpha": 86.47, "beta": 73.28, "gamma": 62.34}, "sites": [["Ba", "1a", 0, 0, 0], ["Mg", "2i", 0.4243, 0.3219, 0.6433], ["B", "2i", 0.2685, 0.3068, 0.2723], ["O", "2i", 0.0225, 0.535, 0.2233], ["O", "2i", 0.3368, 0.022, 0.2404], ["O", "2i", 0.478, 0.3542, 0.3465]], "relaxed_in": "r²SCAN", "starting_structure": "a calculated one from the Alexandria database"}, "ground_state": {"method": "r²SCAN", "program": "dft", "energy_above_hull_meV_per_atom": 71, "magnetic_order": "none"}, "run_times": {"this_property": ["HSE06 single point (11 atoms, 18 k-points): 7 s on 16 vCPUs (AMD EPYC).", "HSE06 DFPT permittivity and Born charges with their ground state (11 atoms, 18 k-points, further k-points of its own for the field's response): 21 s on 16 vCPUs (AMD EPYC).", "Together these used 7.5 vCPU-minutes."]}}